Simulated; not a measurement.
{"formula": "VAu5", "space_group": "Cmmm", "property": "Mössbauer parameters", "of": {"nucleus": "197Au"}, "method": {"name": "r²SCAN", "program": "dft", "known_error": "Those of linear gold(I) were 11 to 38% too small, and those of square-planar gold(III) up to 1.9 mm/s off, most of all where the measured one is near zero. These runs use the DFT code's usual PAW data, as the ground state did."}, "notes": ["The hyperfine field rests on the calculated magnetic order, leaves out its orbital and dipolar parts, which can be as large, and isn't given as a value. It has hardly been tested at this nucleus, and may be several times off.", "Spin–orbit coupling is left out, which can move the gradients at and beside Au. In our tests it moved some heavy elements' by next to nothing, and Bi's in Bi₂Se₃ by over half.", "The gradients are those of the magnetic state, whose order, uneven filling of the orbitals or slight distortion can give a site a gradient or an asymmetry that the structure's symmetry forbids.", "Where the asymmetry is near 1, the signs and Vzz's axis say little.", "The remaining notes are on the crystal's structure and ground state.", "r²SCAN can give a metal moments that are too large, or that the real one lacks, and can choose the wrong order."], "caution": "Some of these results are doubtful; see the notes after them.", "structure": {"cell": {"a": 4.17, "b": 12.298, "c": 4.03}, "sites": [["V", "2a", 0, 0, 0], ["Au", "2c", 0.5, 0, 0.5], ["Au", "4i", 0, 0.337, 0], ["Au", "4j", 0, 0.1628, 0.5]], "relaxed_in": "r²SCAN", "starting_structure": "a calculated one from the Alexandria database"}, "values": {"sites": {"Au1": {"isomer_shift_mm_per_s": null, "quadrupole_splitting_mm_per_s": 0.44, "Vzz_1e21_V_per_m2": 3.7, "asymmetry": 0.91, "Vzz_axis": "along a", "contact_hyperfine_field_T": null}, "Au2": {"isomer_shift_mm_per_s": null, "quadrupole_splitting_mm_per_s": 0.24, "Vzz_1e21_V_per_m2": 2.3, "asymmetry": 0.06, "Vzz_axis": "along a", "contact_hyperfine_field_T": null}, "Au3": {"isomer_shift_mm_per_s": null, "quadrupole_splitting_mm_per_s": -0.53, "Vzz_1e21_V_per_m2": -5.01, "asymmetry": 0.15, "Vzz_axis": "along a", "contact_hyperfine_field_T": null}}}, "ground_state": {"method": "r²SCAN", "program": "dft", "energy_above_hull_meV_per_atom": 39, "magnetic_order": "antiferromagnetic"}, "notes_on_the_results": {"notes": ["The parameters are for atoms at rest. Velocities are for the γ ray of 77.3 keV. The splitting has the sign of eQVzz, for the ground level's tabulated quadrupole moment Q of +547 mb (Stone, IAEA, INDC(NDS)-0833, 2021). A site's number counts its element's sites in the structure's order.", "At Au1 the isomer shift comes out as +1.01 mm/s.", "At Au1, a coarser mesh of k-points changes the quadrupole splitting by 0.03 mm/s.", "At Au1 the calculation gives a contact hyperfine field of zero.", "At Au2 the isomer shift comes out as +0.33 mm/s.", "At Au2 the calculation gives a contact hyperfine field of size 5.2 T.", "At Au3 the isomer shift comes out as +0.96 mm/s.", "At Au3 the calculation gives a contact hyperfine field of zero.", "By Löwdin's projections in the DFT code, Au1's d orbitals hold 9.72 electrons, and dxy + dx²−y² − (dxz + dyz)/2 − dz² is 0.00, with z along the axis of Vzz; Au2's d orbitals hold 9.75 electrons, and dxy + dx²−y² − (dxz + dyz)/2 − dz² is +0.01, with z along the axis of Vzz; Au3's d orbitals hold 9.73 electrons, and dxy + dx²−y² − (dxz + dyz)/2 − dz² is −0.02, with z along the axis of Vzz. These counts move charge from anions to cations, so they compare only between sites with like neighbours, and to about 0.03 electron. A positive imbalance makes Vzz more positive, but uneven p orbitals, which aren't counted, often outweigh it.", "The isomer shift is against a source in Pt, from the density at the nucleus by a straight line that is fitted to the measured shifts of 12 sites. It misses those by nearly a fifth of their range, so the shift isn't given as a value."]}, "run_times": {"this_property": ["r²SCAN single point with electric field gradients (12 atoms, 968 k-points, spin-polarised): 3.8 min on 16 vCPUs (Intel Xeon).", "r²SCAN single point with electric field gradients on a coarser k-mesh as a check (12 atoms, 420 k-points, spin-polarised): 2.3 min on 16 vCPUs (Intel Xeon).", "r²SCAN single point (12 atoms, 420 k-points, spin-polarised): 1.7 min on 16 vCPUs (AMD EPYC).", "Together these used 2.1 vCPU-hours."]}}